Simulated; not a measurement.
{"formula": "Na3La3SnS8", "space_group": "R-3m", "property": "effective masses", "method": {"name": "r²SCAN+rVV10 without spin–orbit coupling or phonons, as the bare bands' conductivity masses, averaged over each edge's carriers at 300 K", "program": "The DFT code and BoltzTraP2 26.3.1", "known_error": "In our tests against HSE06 with spin–orbit coupling, r²SCAN's mean masses were 8% off for the electrons of 12 semiconductors and 13% off for the holes of nine, which were mostly too light."}, "notes": ["A carrier's mass is the harmonic mean over directions.", "The distance to the next band is the least at one k-point, among the states within 0.1 eV of the edge.", "Coordinates of k are in the reciprocal axes of the conventional cell.", "The remaining notes are on the crystal's structure and ground state.", "The gap in r²SCAN+rVV10 is typically 20 to 30% too narrow, by our tests."], "structure": {"cell": {"a": 8.254, "c": 19.661}, "sites": [["Na", "9d", 0.5, 0, 0.5], ["La", "9e", 0.5, 0, 0], ["Sn", "3a", 0, 0, 0], ["S", "6c", 0, 0, 0.2539], ["S", "18h", 0.1504, 0.8496, 0.0755]], "relaxed_in": "r²SCAN+rVV10", "starting_structure": "a calculated one from the Alexandria database"}, "values": {"electron_mass_mₑ": 0.4, "electron_masses_by_direction_mₑ": {"in the ab plane": 0.32, "along c": 0.86}, "electron_density_of_states_mass_mₑ": 0.42, "effective_density_of_conduction_states_at_300_K_per_cm3": 6.9e+18, "conduction_bottom_at": "Γ", "distance_to_the_next_conduction_band_eV": 1.82, "hole_mass_mₑ": 2.3, "hole_masses_by_direction_mₑ": {"in the ab plane": 2.9, "along c": 1.6}, "hole_density_of_states_mass_mₑ": 7.3, "effective_density_of_valence_states_at_300_K_per_cm3": 5e+20, "valence_top_at": "near k = (0.2, 0.2, 0)", "distance_to_the_next_valence_band_eV": 0.0}, "ground_state": {"method": "r²SCAN+rVV10", "program": "dft", "energy_above_hull_meV_per_atom": 71, "magnetic_order": "none"}, "run_times": {"this_property": ["r²SCAN+rVV10 single point with band energies, 2 runs (15 atoms, 3×3×3 k-mesh): 9 s (bands at 1 k-point) and 15 s (bands at 19 k-points) on 4 vCPUs (Intel Xeon).", "r²SCAN+rVV10 single point with band energies, 5 runs (15 atoms, 3×3×3 k-mesh): from 11 s (bands at 129 k-points) to 45 s (bands at 320 k-points) on 16 vCPUs, summing to 2.1 min.", "BoltzTraP2, band interpolation and Boltzmann transport (15 atoms, 9 bands, 437 irreducible k-points): 15 s on 4 vCPUs (AMD EPYC).", "Together these used 36 vCPU-minutes."]}}